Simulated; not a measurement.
{"formula": "NaFe3Al6Si6O21(BO3)3F", "space_group": "R3m", "property": "orbital make-up of the electronic states", "method": {"name": "r²SCAN+U (U = 2.5 eV on Fe), with Löwdin's projections of the states", "program": "our DFT code", "known_error": "In our tests on eleven compounds of Cr to Ni, VASP's U, which acts on other orbitals than our DFT code's, gave the d states 1 to 9 points more of the valence edge, in one made the lowest empty state another band's, and moved the d states' centre up by up to 0.4 eV and the anion's p down by up to 0.6 in the five where those were compared, while another choice of orbitals often changes a share by 10 to 60% of itself."}, "notes": ["Our DFT code projects the states on free atoms' orbitals, made orthogonal by Löwdin's method, and our own script averages over energy, so counts and shares are approximate.", "A shell's centre is the mean energy of the middle 80% of its filled states, over all its element's atoms, and its marks are the means around their 10% and 90% points. Its count includes its share of the bonds, so a formally empty shell has one too.", "What a shell has below the lowest energy that is counted, as in the 2s bands of N, O and F, is left out, so its count can be short.", "Energies are from the valence-band top, and states are counted down to −12 eV. A shell may have gaps between its marks, so its centre is a mean and needn't be a level. Weight in a distant band can pull a mark far out, and the centre too.", "The U lowers the filled states of the shell that it acts on and raises the empty ones, so these figures depend on its size.", "The shares of the highest filled and the lowest empty state are means over any states that are degenerate with them. Those within 0.3 eV can differ, since a flatter band nearby can outweigh that state.", "The rest of the states lies in shells that aren't named, such as most elements' outer s, or in no orbital, as between the atoms. Most metals' empty p shells aren't projected on, so their neighbours' counts and shares take in part of that weight.", "The remaining notes are on the crystal's structure and ground state.", "In our tests on oxides, the gap in r²SCAN with a U missed measured ones by 0.5 eV on average, and was about as often too wide as too narrow.", "r²SCAN+U can choose the wrong magnetic order, or give one to a crystal that really has none."], "caution": "The crystal's structure or ground state is in some doubt; see the notes after the results.", "values": {"filled_shells": {"Fe 3d": {"electrons_per_atom": 5.6, "centre_eV": -5.57, "lower_mark_eV": -7.2, "upper_mark_eV": -1.6}, "Al 3p": {"electrons_per_atom": 0.7, "centre_eV": -4.37, "lower_mark_eV": -7.1, "upper_mark_eV": -2.2}, "Si 3p": {"electrons_per_atom": 0.9, "centre_eV": -5.09, "lower_mark_eV": -7.3, "upper_mark_eV": -2.6}, "B 2p": {"electrons_per_atom": 1.0, "centre_eV": -5.1, "lower_mark_eV": -7.1, "upper_mark_eV": -2.8}, "O 2p": {"electrons_per_atom": 5.1, "centre_eV": -3.24, "lower_mark_eV": -6.8, "upper_mark_eV": -0.9}, "F 2p": {"electrons_per_atom": 5.7, "centre_eV": -3.95, "lower_mark_eV": -5.9, "upper_mark_eV": -2.4}}, "shares_within_0.3_eV_of_the_valence_band_top_percent": {"O 2p": 86, "Fe 3d": 10, "F 2p": 1, "the rest": 2}, "shares_within_0.3_eV_of_the_conduction_band_bottom_percent": {"Fe 3d": 90, "O 2p": 7, "the rest": 1}, "shares_of_the_highest_filled_state_percent": {"O 2p": 82, "Fe 3d": 12, "F 2p": 2, "Al 3p": 1, "the rest": 2}, "shares_of_the_lowest_empty_state_percent": {"Fe 3d": 92, "O 2p": 6, "the rest": 1}, "other_spins_edge_below_the_valence_band_top_eV": 0.08, "other_spins_edge_above_the_conduction_band_bottom_eV": 0.08, "top_and_bottom_have_opposite_spins": true}, "structure": {"cell": {"a": 15.879, "c": 7.199}, "sites": [["Na", "3a", 0, 0, 0.0031], ["Fe", "9b", 0.0687, 0.9313, 0.604], ["Al", "18c", 0.0338, 0.4076, 0.2804], ["Si", "18c", 0.0007, 0.1919, 0.2194], ["B", "9b", 0.2226, 0.7774, 0.4327], ["O", "9b", 0.0907, 0.9093, 0.1373], ["O", "9b", 0.1335, 0.8665, 0.6949], ["O", "9b", 0.2393, 0.7607, 0.8092], ["O", "9b", 0.2726, 0.7274, 0.403], ["O", "18c", 0.0047, 0.1939, 0.4434], ["O", "18c", 0.0465, 0.3808, 0.8091], ["O", "18c", 0.1235, 0.3967, 0.4448], ["F", "3a", 0, 0, 0.4463]], "relaxed_in": "r²SCAN+U (U = 2.5 eV on Fe)", "starting_structure": "a calculated one from the Materials Project"}, "ground_state": {"method": "r²SCAN+U", "program": "our DFT code", "energy_above_hull_meV_per_atom": 14, "magnetic_order": "ferrimagnetic", "kind_of_order_is_decided_in_this_method": false}, "notes_on_the_results": {"notes": ["The remaining notes are on the crystal's structure and ground state.", "The magnetic order is undecided, since the lowest states are too close to rank with confidence.", "A non-collinear magnetic order, of which none was calculated, is likely to be lower."]}, "run_times": {"this_property": ["Our DFT code, r²SCAN+U single point with density of states (50 atoms, 4×4×4 k-mesh, 441-point k-mesh for the density of states, spin-polarised): 8.5 min on 16 vCPUs (AMD EPYC)."]}}